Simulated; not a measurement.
{"formula": "ZnBe3Se4", "space_group": "P-43m", "property": "lattice thermal conductivity", "of": {"temperature_K": 300}, "method": {"name": "the phonons' Boltzmann equation with three-phonon, four-phonon and isotope scattering, and wave-like tunnelling between branches, on forces from r²SCAN", "program": "The DFT code, phono3py 4.13 and FourPhonon 1.3, with our own scripts for the force constants", "known_error": "In our test of r²SCAN near 300 K on 44 crystals that are bonded in three dimensions, it lay typically 13% above single crystals' measured values and 50% above polycrystals', and one in ten was off by a factor of 2."}, "notes": ["Zn and Be are ordered here on sites with like surroundings, over which a real sample may mix them at random. The conductivity is the ordered model's. Scattering by disorder is left out, so the disordered alloy's may be several times lower, above all where it mixes unlike masses.", "The conductivity is a mean over directions, for the perfect lattice as it is at 0 K, whether or not that survives to this temperature.", "The force constants were fitted to the forces in 78 randomly displaced supercells, with Born charges found by perturbation theory with r²SCAN.", "The strongest bonds set the cubic forces' share, which says little of a loosely held atom.", "The carriers' medians are weighted by the heat that each mode carries, and that of the free path needn't be the product of the other two. These medians follow whichever modes still carry the heat, so more scattering can raise them.", "Branches are counted from the lowest at each wavevector.", "The phonons' mesh has 1,331 wavevectors, and a listed mode's share of the heat is that of all its equivalent wavevectors together. The modes nearest Γ also stand for the longer waves that the mesh misses, so their shares, and those of the lowest frequencies, depend on the mesh.", "Tunnelling between branches is in the conductivity, and is left out of the shares of the heat and of the medians.", "The grains' walls are taken to scatter every phonon.", "Wavevectors q are in the reciprocal axes of the conventional cell.", "The remaining notes are on the crystal's structure and ground state.", "The gap in r²SCAN is typically 20 to 30% too narrow, by our tests."], "structure": {"cell": {"a": 5.293}, "sites": [["Zn", "1a", 0, 0, 0], ["Be", "3c", 0, 0.5, 0.5], ["Se", "4e", 0.2618, 0.2618, 0.2618]], "relaxed_in": "r²SCAN", "starting_structure": "a calculated one, made by putting other elements into a structure from the Materials Project or the Crystallography Open Database and relaxing it with the learned potential PET-OMat"}, "values": {"conductivity_W_per_m_K": 29, "isotopically_pure_conductivity_W_per_m_K": 33, "conductivity_in_100_nm_grains_W_per_m_K": 11, "frequency_below_which_heat_is_carried_in_100_nm_grains_cm-1": {"50%": 95, "90%": 177}, "percent_of_heat_by_the_lowest_three_branches_in_100_nm_grains": 54, "lattice_thermal_diffusivity_mm2_per_s": 15, "isochoric_heat_capacity_MJ_per_m3_K": 1.88, "heat_carriers": {"median_free_path_nm": 170, "median_speed_km_per_s": 2.8, "median_lifetime_ps": 54, "percent_of_heat_capacity_that_carries_half_the_heat": 1.3}, "frequency_below_which_heat_is_carried_cm-1": {"50%": 58, "90%": 152}, "percent_of_heat_by_frequency_cm-1": {"0 to 40": 27, "40 to 60": 25, "60 to 80": 17, "80 to 100": 7, "100 to 120": 6, "120 to 140": 5, "140 to 160": 5, "160 to 180": 5, "over 180": 3}, "percent_of_heat_by_branch": {"1": 32, "2": 21, "3": 23, "4": 1, "5": 2, "6": 3, "7 to 24": 18}, "modes_that_carry_the_most_heat": [{"branch": 3, "at": "q = (1/11, 0, 0)", "equivalent_wavevectors": 6, "frequency_cm-1": 29, "speed_km_per_s": 5.0, "lifetime_ps": 350, "percent_of_heat": 7.3}, {"branch": 3, "at": "q = (1/11, 1/11, 0)", "equivalent_wavevectors": 12, "frequency_cm-1": 45, "speed_km_per_s": 5.3, "lifetime_ps": 120, "percent_of_heat": 4.8}, {"branch": 1, "at": "q = (2/11, 1/11, 1/11)", "equivalent_wavevectors": 24, "frequency_cm-1": 41, "speed_km_per_s": 2.9, "lifetime_ps": 200, "percent_of_heat": 3.6}, {"branch": 1, "at": "q = (1/11, 1/11, 0)", "equivalent_wavevectors": 12, "frequency_cm-1": 21, "speed_km_per_s": 2.6, "lifetime_ps": 380, "percent_of_heat": 3.6}, {"branch": 2, "at": "q = (1/11, 0, 0)", "equivalent_wavevectors": 6, "frequency_cm-1": 20, "speed_km_per_s": 3.5, "lifetime_ps": 320, "percent_of_heat": 3.1}, {"branch": 1, "at": "q = (1/11, 0, 0)", "equivalent_wavevectors": 6, "frequency_cm-1": 20, "speed_km_per_s": 3.5, "lifetime_ps": 320, "percent_of_heat": 3.1}, {"branch": 1, "at": "q = (2/11, 1/11, 0)", "equivalent_wavevectors": 24, "frequency_cm-1": 37, "speed_km_per_s": 3.2, "lifetime_ps": 140, "percent_of_heat": 3.0}, {"branch": 2, "at": "q = (2/11, 1/11, 1/11)", "equivalent_wavevectors": 24, "frequency_cm-1": 43, "speed_km_per_s": 2.8, "lifetime_ps": 140, "percent_of_heat": 2.4}], "heat_capacity_weighted_anharmonic_linewidth_percent_of_frequency": 0.5, "cubic_forces_at_classical_thermal_displacements_percent_of_harmonic": 17, "four_phonon_percent_of_heat_carrying_phonons_scattering": 6, "tunnelling_percent_of_conductivity": 1}, "ground_state": {"method": "r²SCAN", "program": "dft", "energy_above_hull_meV_per_atom": 25, "magnetic_order": "none"}, "notes_on_the_results": {"notes": ["The conductivity would be 7% higher without four-phonon scattering, and 2% lower in the relaxation-time approximation.", "Our own correction for the longest sound waves, which phono3py's mesh samples poorly, gives 11% of the conductivity.", "By the fitted force constants, the lowest optical mode at Γ is 107 cm⁻¹, with 59% of its kinetic energy on Se and 37% on Zn; and the lowest mode of the waves that double the cell, at R, is 77 cm⁻¹, with 53% of its kinetic energy on Se and 45% on Zn.", "A separate calculation of its harmonic spectrum, by frozen waves, found no imaginary mode at its own wavevectors."]}, "run_times": {"this_property": ["Drawing of randomly displaced supercells: 1 s on 4 vCPUs (AMD EPYC).", "r²SCAN single point, 30 runs: from 9 s to 18 s (both of those: 40 atoms, 12 k-points) on 16 vCPUs (AMD EPYC), summing to 6.5 min.", "r²SCAN single point, 52 runs: from 13 s (24 atoms, 9 k-points) to 29 s (40 atoms, 9 k-points) on 4 vCPUs (AMD EPYC), summing to 20 min.", "r²SCAN DFPT permittivity and Born charges with their ground state (8 atoms, 54 k-points, further k-points of its own for the field's response): 15 s on 4 vCPUs (AMD EPYC).", "phono3py and FourPhonon, phonon Boltzmann transport with three-phonon scattering and randomly sampled four-phonon processes, after a fit of force constants to given forces (8 atoms, 1,331 three-phonon q-points): 54 s on 16 vCPUs (Intel Xeon).", "Together these used 3.3 vCPU-hours."]}}